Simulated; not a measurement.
{"formula": "YNiPd", "space_group": "Imma", "property": "optical response and colour of a metal", "method": {"name": "r²SCAN", "program": "dft", "known_error": "In our tests on 21 metals, its reflectance near 633 nm missed the measured one by 4 percentage points in the median, but by 19 to 28 in copper, TiN and AuAl₂, and in an earlier test by 38 in VN."}, "notes": ["The spectrum is that of independent particles, without local fields or spin–orbit coupling. The free electrons' damping isn't calculated, but taken as 0.1 eV. The transitions between bands are smeared by 0.1 eV, and their lifetimes, which would smooth peaks and dips, are left out.", "A reflectance is a flat surface's at normal incidence, and the colour is that of its mirror reflection in daylight. They and ε are means over polarisations. The film is free-standing and has that mean ε, and the sunlight is AM1.5G. The sphere is far smaller than the wavelength, and a value for a range is a mean over photon energy.", "The lowest plasmon is taken as the first energy at which ε₁ rises through zero with an ε₂ under 2, or under 5 if that zero is sharp. The strongest peak of energy loss can lie far higher. Over 8 eV ε₁ often grazes zero, so the plasmon can be many eV wide, and another zero could have counted. Its energy hasn't been tested against measurement."], "structure": {"cell": {"a": 5.123, "b": 5.408, "c": 7.316}, "sites": [["Y", "4e", 0, 0.25, 0.618], ["Ni", "4c", 0.25, 0.25, 0.25], ["Pd", "4a", 0, 0, 0]], "relaxed_in": "r²SCAN", "starting_structure": "a calculated one from the Alexandria database"}, "values": {"unscreened_plasma_energy_of_free_electrons_eV": 3.32, "polarisation_of_plasmon_and_onset": "none, as they are those of the mean ε", "lowest_plasmon_eV": 10.31, "interband_onset_eV": null, "reflectance_percent": {"450 nm": 57, "550 nm": 63, "633 nm": 65, "650 nm": 64}, "permittivity_at_633_nm": {"ε1": -8.1, "ε2": 29}, "interband_ε2": {"0.5 eV": 62, "0.75 eV": 66, "1 eV": 46, "1.25 eV": 31, "1.5 eV": 32, "2 eV": 27, "3 eV": 12, "5 eV": 7.5}, "plasmonic_quality_−ε1/ε2_at_633_nm": 0.28, "colour_CIELAB": {"L*": 83, "a*": 1, "b*": 5, "C*": 5}, "sunlight_absorbed_by_an_opaque_piece_percent": 37, "daylight_through_a_10_nm_film_percent": 21, "width_of_hyperbolic_range_eV": 0.0, "absorption_of_a_small_sphere_in_water_um2_per_um3": {"400 to 700 nm": 16, "700 to 1350 nm": 4.2}, "mean_interband_ε2_from_800_to_2500_nm": 46}, "ground_state": {"method": "r²SCAN", "program": "dft", "energy_above_hull_meV_per_atom": 92, "magnetic_order": "none"}, "notes_on_the_results": {"notes": ["The mean ε₁ first rises through zero at 0.49 eV, but with an ε₂ of 71 that is too damped to count as a plasmon. The lowest zero that is sharp, or has little loss, is the plasmon at 10.31 eV.", "The mean ε₂ of the transitions between bands is already over 1 at 0.3 eV, the lowest energy that is looked at, so no onset is given. A clear window, in which it stays under 1 just above the plasmon, is looked for only where the plasmon lies under 5 eV.", "The absorption of a small sphere of it in water has no strong, clear peak between 0.5 and 5 eV, but rises to 68 μm² per μm³ by 5 eV. The sphere's plasmon needs ε₁ near −3.5 and a small ε₂.", "From 3.77 eV to 4.19 eV, ε₁ is negative for one polarisation and positive for another, and that is the widest of several such stretches. But to count as hyperbolic it has to be larger in size than ε₂ in both, and no such range is 0.05 eV wide. Within that stretch it comes nearest at 3.88 eV, where ε is 0.30 + 7.9i along a, −3.8 + 8.1i along b and −5.4 + 9.4i along c."]}, "run_times": {"this_property": ["r²SCAN single point with independent-particle optics (6 atoms, 576 k-points, 288-point k-mesh for the optics, 110 bands, k·p interpolation between the k-points): 58 s on 4 vCPUs (AMD EPYC)."]}}